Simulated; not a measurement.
{"formula": "Cu2CdGeTe4", "space_group": "I-42m", "property": "relaxed structure and formation energy", "method": {"name": "r²SCAN+rVV10", "program": "dft", "known_error": "On compounds with a large volume per atom in our tests, it missed measured formation enthalpies by 0.06 eV per atom and volumes by 1.7% on average. Its competing phases and elements may have used one too. Put on one zero, their energies agreed within 0.13 meV per atom in nine of ten, but about one magnetic run in fifty ended in another state."}, "notes": ["A learned potential took the relaxation's first steps, and DFT finished it. No distortion of lower symmetry was looked for, except any that an order of spins or orbitals brings, so the crystal may be unstable against one.", "The hull is built from a list of measured and predicted phases of these elements, in the same method. Most of those were relaxed by a learned potential and then loosely by DFT, which in a few left the potential's cell as it was.", "In our tests the cohesive energies of 22 transition metals missed by 0.4 eV per atom on average, and a compound carries its elements' errors in proportion.", "The formation energy is relative to fcc Cu, hcp Cd, diamond Ge and trigonal Te.", "Our list of phases has no other structure of this formula, so none was compared.", "r²SCAN+rVV10 puts Cu's and Ag's filled d levels too high, so such a compound's gap is typically 0.6 to 1.1 eV too narrow, and can close.", "With spin–orbit coupling a gap in r²SCAN+rVV10 is usually too narrow, so it needn't be nearer the real one than the gap without."], "caution": "Some of these results are doubtful; see the notes after them.", "structure": {"cell": {"a": 6.151, "c": 11.914}, "sites": [["Cu", "4d", 0, 0.5, 0.25], ["Cd", "2a", 0, 0, 0], ["Ge", "2b", 0, 0, 0.5], ["Te", "8i", 0.2359, 0.2359, 0.3623]], "relaxed_in": "r²SCAN+rVV10", "before_relaxation": {"source": "a calculated one from the Materials Project", "space_group": "I-42m", "cell": {"a": 6.217, "c": 12.217}, "sites": [["Cu", "4d", 0, 0.5, 0.25], ["Cd", "2a", 0, 0, 0], ["Ge", "2b", 0, 0, 0.5], ["Te", "8i", 0.2367, 0.2367, 0.3619]]}}, "values": {"formation_energy_eV_per_atom": -0.2, "energy_above_hull_meV_per_atom": 13, "cohesive_energy_eV_per_atom": 3.16, "band_gap_eV": 0.16, "gap_is_direct": false, "least_direct_gap_eV": 0.2, "density_g_per_cm3": 6.06, "volume_Å3_per_atom": 28.17, "magnetic_order": "none", "formation_energy_with_spin_orbit_eV_per_atom": -0.193, "band_gap_with_spin_orbit_eV": 0.0, "states_at_fermi_level_with_spin_orbit_per_eV_per_atom": 0.007, "dimensions_of_bonding": 3, "is_polar": false, "nearest_neighbours_Å": {"Cu–Te": 2.56, "Ge–Te": 2.63, "Cd–Te": 2.82}, "neighbours": {"Cu": "4 Te at 2.56 Å [CuTe₄ tetrahedron, angles 106 to 117°]", "Cd": "4 Te at 2.82 Å [CdTe₄ tetrahedron]", "Ge": "4 Te at 2.63 Å [GeTe₄ tetrahedron, angles 103 to 113°]", "Te": "2 Cu at 2.56 Å, 1 Ge at 2.63 Å and 1 Cd at 2.82 Å"}, "lowest_mixture_of_other_formulas": [{"formula": "Cu3GeTe4", "space_group": "I-42m", "share_of_atoms": 0.667, "formation_energy_eV_per_atom": -0.117, "structure_is_by_analogy": true}, {"formula": "CdTe", "space_group": "F-43m", "share_of_atoms": 0.25, "formation_energy_eV_per_atom": -0.517, "structure_is_from": "the Materials Project"}, {"formula": "GeTe", "space_group": "R-3m", "share_of_atoms": 0.083, "formation_energy_eV_per_atom": -0.069, "structure_is_from": "Alexandria"}], "energy_above_that_mixture_meV_per_atom": 13}, "measured": ["Measured: density 6.12 g/cm³ (stannite, 300 K, X-ray).", "Measured: density 6.05 g/cm³ (tetragonal)."], "notes_on_the_results": {"notes": ["The values with spin–orbit coupling rest on a further run, with no atom moved. All the others leave it out. The states at the Fermi level that it has with the coupling are averaged over about 0.1 eV, and the mesh of k-points doesn't resolve so few.", "With a gap as narrow as this crystal's, r²SCAN+rVV10 can put the wrong valley lowest, as it does in Ge.", "Through its 4 Te, Cu shares corners with 4 Cu (Cu–Te–Cu 117°), 4 Cd and 4 Ge. Through its 4 Te, Cd shares corners with 8 Cu and 4 Ge. Through its 4 Te, Ge shares corners with 8 Cu and 4 Cd.", "The relaxed crystal is itself among the listed phases, one from the Materials Project, and the Materials Project or the COD lists a sample in its space group.", "No moments survive from a start with parallel spins.", "The band gap is indirect, from Γ to the zone-boundary point k = (0.5, 0.5, 0). The least direct gap lies at Γ. Here k is in the reciprocal axes of the conventional cell.", "With spin–orbit coupling any gap is at most 0.01 eV."]}, "run_times": {"relaxation_and_ground_state": ["r²SCAN+rVV10 single point, 6 runs (8 atoms): from 6 s (36 k-points, spin-polarised) to 19 s (200 k-points) on 4 vCPUs, summing to 72 s.", "r²SCAN+rVV10 relaxation (8 atoms, 75 k-points, 5 steps): 19 s on 4 vCPUs (Intel Xeon).", "r²SCAN+rVV10 single point with band energies, 4 runs (8 atoms, 5×5×5 k-mesh): from 13 s (bands at 7 k-points) to 24 s (bands at 70 k-points) on 4 vCPUs, summing to 72 s.", "r²SCAN+rVV10+SOC single point with band energies (8 atoms, 75 k-points, bands at 9 k-points): 59 s on 4 vCPUs (Intel Xeon Platinum 8488C).", "r²SCAN+rVV10+SOC single point with density of states (8 atoms, 75 k-points, 600-point k-mesh for the density of states): 3.8 min on 4 vCPUs (Intel Xeon 6975P-C).", "Together these used 30 vCPU-minutes."]}}